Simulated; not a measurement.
{"formula": "Cs2SrThO4", "space_group": "P2/m", "property": "refractive index and optical absorption", "method": {"name": "r²SCAN by independent particles, moved to HSE06's gap, without excitons, local fields, phonons or spin–orbit coupling", "program": "dft", "known_error": "In our tests on 54 crystals with direct gaps over 1.2 eV, it missed the refractive index measured below the gap by 3% on average, while Abbe numbers were about a quarter too high, and absorption near the edge was often only half the measured."}, "notes": ["The onsets share the error of HSE06's gap. In our tests on 150 semiconductors to which it gave 1 to 4 eV, HSE06 missed the measured gap by 0.3 eV on average, and was up to about 1 eV too narrow in ionic ones.", "The remaining notes are on the crystal's structure and ground state.", "The gap in r²SCAN is typically 20 to 30% too narrow, by our tests.", "With spin–orbit coupling a gap in r²SCAN is usually too narrow, so it needn't be nearer the real one than the gap without."], "caution": "Some of these results are doubtful; see the notes after them.", "structure": {"cell": {"a": 6.486, "b": 3.756, "c": 7.244, "beta": 107.77}, "sites": [["Cs", "1a", 0, 0, 0], ["Cs", "1e", 0.5, 0.5, 0], ["Sr", "1f", 0, 0.5, 0.5], ["Th", "1g", 0.5, 0, 0.5], ["O", "2m", 0.2554, 0, 0.6691], ["O", "2n", 0.2972, 0.5, 0.3275]], "relaxed_in": "r²SCAN", "starting_structure": "a calculated one from the Alexandria database"}, "values": {"refractive_index_at_long_wavelengths": 1.86, "electronic_permittivity": 3.48, "refractive_index_at_589_nm": 1.9, "refractive_index_at_589_nm_by_polarisation": {"at 42° from c": 1.87, "along b": 1.9, "at 24° from a": 1.92}, "birefringence_at_long_wavelengths": 0.053, "birefringence_at_589_nm": 0.056, "abbe_number": 38, "onset_of_direct_absorption_at_1_per_μm_eV": 4.3, "onset_above_band_gap_eV": 0.6, "onset_of_direct_absorption_at_10_per_μm_eV": 5.74, "direct_absorption_at_589_nm_per_μm": 0, "efficiency_of_an_ideal_solar_cell_0.5_μm_thick_by_direct_absorption_percent": 0.0}, "ground_state": {"method": "r²SCAN", "program": "dft", "energy_above_hull_meV_per_atom": 0, "magnetic_order": "none"}, "notes_on_the_results": {"notes": ["Every transition is moved up by 0.92 eV, which makes the least direct gap 3.70 eV, as in HSE06. That is also its band gap.", "The transition across r²SCAN's least direct gap, at Γ, is weak: its Kane energy 2|p|²/m is 0.03 eV, as a mean over polarisations. The first transition at that point whose mean Kane energy is 1 eV or more lies 2.63 eV higher.", "Direct absorption that is under 1 per μm, but can still matter in a thick piece, begins at the least direct gap of 3.70 eV.", "Some polarisation reaches 1 per μm at 4.17 eV, and at 4.49 eV all of them do, a spread of 0.32 eV. The first polarisation lies along b and the last at 7° from a, 90° apart.", "Up to 11 eV, the mean ε₂, smoothed by 0.1 eV, has a peak of 4.8 at 8.3 eV.", "Spin–orbit coupling, which is left out, narrows the least direct gap by 0.12 eV, and may move the onsets by as much."]}, "run_times": {"this_property": ["HSE06 single point with band energies (8 atoms, 54 k-points, bands at 8 k-points): 17 s on 16 vCPUs (Intel Xeon).", "r²SCAN single point with independent-particle optics (8 atoms, 100 k-points, 50-point k-mesh for the optics, 82 bands, k·p interpolation between the k-points): 74 s on 4 vCPUs (Intel Xeon).", "r²SCAN single point with independent-particle optics (8 atoms, 100 k-points, 1 k-point for the optics, 33 empty bands): 20 s on 4 vCPUs (Intel Xeon).", "Together these used 11 vCPU-minutes."]}}